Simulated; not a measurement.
{"formula": "C", "space_group": "Fd-3m", "property": "the elastic constants, and the bulk, shear and Young's moduli, in HSE06+D3", "method": {"name": "small strains in HSE06, starting from the crystal as relaxed in HSE06+D3", "program": "dft", "run_in": "HSE06+D3", "as_run": ["The DFT code strained the relaxed crystal in HSE06+D3. Its stresses are corrected for a coarse k-mesh by runs of r²SCAN+rVV10."], "in_general": "The crystal is relaxed in HSE06, with D3 dispersion if its ground state is in HSE06+D3 or has layers, chains or molecules, and strained slightly along each independent direction, in its magnetic order. Each cell's atoms are relaxed on a coarse k-mesh, and r²SCAN's change of stress on a fine one corrects for that, except in magnetic, correlated or nearly gapless insulators. The moduli are Hill's means at 0 K. The DFT code relaxes the crystal and each strained cell's atoms, and gives the stresses. Our own scripts combine them and fit the constants."}, "notes": ["The DFT code strained the relaxed crystal in HSE06+D3. Its stresses are corrected for a coarse k-mesh by runs of r²SCAN+rVV10."], "structure": {"origin_choice": 2, "cell": {"a": 3.533}, "sites": [["C", "8a", 0.125, 0.125, 0.125]], "relaxed_in": "HSE06+D3", "starting_structure": "a measured one from the Crystallography Open Database"}, "values": {"bulk_modulus_in_HSE06+D3_in_GPa": 478, "shear_modulus_in_HSE06+D3_in_GPa": 573, "Young's_modulus_in_HSE06+D3_in_GPa": 1228}, "notes_on_the_results": {"notes": ["Elastic constants in GPa (atoms relaxed under strains of about 1%): C₁₁ = 1152, C₁₂ = 141, C₄₄ = 623.", "A polycrystal, by Hill's mean: bulk modulus 478 GPa, shear modulus 573 GPa, Young's modulus 1228 GPa, Poisson's ratio 0.07.", "Held at the hybrid's lattice and not its own, and with its atoms relaxed, r²SCAN+rVV10 gives a bulk modulus of 490 GPa and a shear modulus of 571 GPa."]}, "run_times": {"this_calculation": ["r²SCAN+rVV10 relaxation in a fixed cell for the elastic constants, 3 runs (2 atoms, 12×12×12 k-mesh): from 1 s (1 step) to 12 s (4 steps) on 4 vCPUs (Intel Xeon), summing to 23 s.", "HSE06+D3 relaxation in a fixed cell for the elastic constants, 2 runs (2 atoms, 7×7×7 k-mesh, 3 steps): 4 to 6 s each on 16 vCPUs (Intel Xeon).", "r²SCAN+rVV10 single point for the elastic constants, 4 runs (2 atoms): from 1 s (7×7×7 k-mesh) to 4 s (12×12×12 k-mesh) on 4 vCPUs (Intel Xeon), summing to 7 s.", "Together these used 4.7 vCPU-minutes."]}}